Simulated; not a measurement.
{"formula": "YSc2Zr", "space_group": "Amm2", "property": "Bader charges", "method": {"name": "r²SCAN, with Bader's analysis of the density", "program": "our DFT code", "known_error": "In our tests on over 100 crystals, our DFT code's and VASP's mean charges of an element differed by 0.01 e in the median, and by about 0.3 e at most, in perchlorates, where our DFT code's match a calculation with all the electrons."}, "notes": ["Sites are numbered by element in the order of the structure's list, and are given only where an element's atoms differ by 0.05 e or more.", "A Bader charge is not an oxidation state: in a salt it's usually smaller, and in an alloy it also counts how the atoms share the space.", "Our own script averages the atoms' charges, and gives any maximum of the density on a bond between two like atoms of a non-metal or metalloid to those atoms.", "Electrons between the atoms, as in an electride, count as an atom's unless the density has a maximum there."], "structure": {"cell": {"a": 5.123, "b": 3.274, "c": 12.416}, "sites": [["Y", "2a", 0, 0, 0], ["Sc", "2a", 0, 0, 0.2554], ["Sc", "2b", 0.5, 0, 0.3814], ["Zr", "2b", 0.5, 0, 0.6568]], "relaxed_in": "r²SCAN", "starting_structure": "a calculated one from the Alexandria database"}, "values": {"mean_charges_e": {"Y": 0.78, "Sc": 0.47, "Zr": -1.72}, "charges_of_unlike_sites_e": {"Sc1": 0.38, "Sc2": 0.55}, "mean_basin_volumes_Å3": {"Y": 22.6, "Sc": 20.2, "Zr": 41.1}}, "ground_state": {"method": "r²SCAN", "program": "our DFT code", "energy_above_hull_meV_per_atom": 92, "magnetic_order": "none"}, "run_times": {"this_property": ["Our DFT code, r²SCAN single point with Bader charges (4 atoms, 2,058 k-points): 85 s on 4 vCPUs (Intel Xeon)."]}}